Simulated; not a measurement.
{"formula": "KYMnSe3", "space_group": "Cmcm", "property": "orbital make-up of the electronic states", "method": {"name": "r²SCAN+rVV10, with Löwdin's projections of the states", "program": "our DFT code", "known_error": "In our tests on 61 crystals, our DFT code and VASP agreed within 0.05 eV on a centre and 1 point on a share nine times in ten, but another choice of orbitals often changes a share by 10 to 60% of itself, and typically moves a centre by 0.1 eV, or by 0.3 for an early metal's d and 0.7 for a metal's p."}, "notes": ["Our DFT code projects the states on free atoms' orbitals, made orthogonal by Löwdin's method, and our own script averages over energy, so counts and shares are approximate.", "A shell's centre is the mean energy of the middle 80% of its filled states, over all its element's atoms, and its marks are the means around their 10% and 90% points. Its count includes its share of the bonds, so a formally empty shell has one too.", "Energies are from the valence-band top, and states are counted down to −12 eV, or −17 for K 3p, Y 4d and Se 4p. A shell may have gaps between its marks, so its centre is a mean and needn't be a level. Weight in a distant band can pull a mark far out, and the centre too.", "The shares of the highest filled and the lowest empty state are means over any states that are degenerate with them. Those within 0.3 eV can differ, since a flatter band nearby can outweigh that state.", "The rest of the states lies in shells that aren't named, such as most elements' outer s, or in no orbital, as between the atoms. Most metals' empty p shells aren't projected on, so their neighbours' counts and shares take in part of that weight.", "The d shell of Y is wide enough to take in part of the neighbours' states, so its weight in the filled states can be too high.", "These states are calculated without spin–orbit coupling, which would split Se 4p.", "The remaining notes are on the crystal's structure and ground state.", "Without a U, the gap in r²SCAN+rVV10 of a compound with moments on an open d shell can be several times too narrow.", "r²SCAN+rVV10 can choose the wrong magnetic order, or give one to a crystal that really has none."], "structure": {"cell": {"a": 4.143, "b": 14.411, "c": 10.968}, "sites": [["K", "4c", 0, 0.2551, 0.25], ["Y", "4a", 0, 0, 0], ["Mn", "4c", 0, 0.5372, 0.25], ["Se", "4c", 0, 0.9344, 0.25], ["Se", "8f", 0, 0.3701, 0.5604]], "relaxed_in": "r²SCAN+rVV10", "starting_structure": "a calculated one from the Alexandria database"}, "values": {"filled_shells": {"K 3p": {"electrons_per_atom": 6.0, "centre_eV": -13.44, "lower_mark_eV": -13.6, "upper_mark_eV": -13.2}, "Y 4d": {"electrons_per_atom": 1.8, "centre_eV": null, "lower_mark_eV": null, "upper_mark_eV": -0.9}, "Mn 3d": {"electrons_per_atom": 5.4, "centre_eV": -2.52, "lower_mark_eV": -3.6, "upper_mark_eV": -0.6}, "Se 4p": {"electrons_per_atom": 4.9, "centre_eV": -2.05, "lower_mark_eV": -3.6, "upper_mark_eV": -0.5}}, "shares_within_0.3_eV_of_the_valence_band_top_percent": {"Se 4p": 70, "Mn 3d": 24, "Y 4d": 3, "the rest": 3}, "shares_within_0.3_eV_of_the_conduction_band_bottom_percent": {"Mn 3d": 47, "Y 4d": 37, "Se 4p": 8, "the rest": 8}, "shares_of_the_highest_filled_state_percent": {"Se 4p": 74, "Mn 3d": 21, "Y 4d": 2, "the rest": 3}, "shares_of_the_lowest_empty_state_percent": {"Y 4d": 46, "Mn 3d": 44, "Se 4p": 5, "the rest": 6}}, "ground_state": {"method": "r²SCAN+rVV10", "program": "our DFT code", "energy_above_hull_meV_per_atom": 24, "magnetic_order": "antiferromagnetic"}, "notes_on_the_results": {"notes": ["Part of Y 4d lies far down, among the s bands, which pull its lower mark down to −10.7 eV, and can pull its centre too, which comes out at −2.99 eV, so neither is given as a value.", "The highest energy at which K 3p holds most of the states is −13.30 eV, and the next band begins 0.35 eV above that."]}, "run_times": {"this_property": ["Our DFT code, r²SCAN+rVV10 single point with density of states (24 atoms, 48 k-points, 280-point k-mesh for the density of states, spin-polarised): 2.2 min on 16 vCPUs (AMD EPYC)."]}}